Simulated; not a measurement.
{"formula": "La2PSe", "space_group": "Pmmn", "property": "optical response and colour of a metal", "method": {"name": "r²SCAN+rVV10", "program": "dft", "known_error": "In our tests on 21 metals, its reflectance near 633 nm missed the measured one by 4 percentage points in the median, but by 19 to 28 in copper, TiN and AuAl₂, and in an earlier test by 38 in VN."}, "notes": ["The spectrum is that of independent particles, without local fields or spin–orbit coupling. The free electrons' damping isn't calculated, but taken as 0.1 eV. The transitions between bands are smeared by 0.1 eV, and their lifetimes, which would smooth peaks and dips, are left out.", "A reflectance is a flat surface's at normal incidence, and the colour is that of its mirror reflection in daylight. They and ε are means over polarisations. The film is free-standing and has that mean ε, and the sunlight is AM1.5G. The sphere is far smaller than the wavelength, and a value for a range is a mean over photon energy.", "r²SCAN+rVV10 misplaces the f levels of La, so the transitions from or to them are unreliable.", "The lowest plasmon is taken as the first energy at which ε₁ rises through zero with an ε₂ under 2, or under 5 if that zero is sharp. The strongest peak of energy loss can lie far higher."], "structure": {"origin_choice": 2, "cell": {"a": 4.27, "b": 6.055, "c": 8.619}, "sites": [["La", "2a", 0.25, 0.25, 0.1136], ["La", "2a", 0.25, 0.25, 0.6398], ["P", "2b", 0.25, 0.75, 0.1268], ["Se", "2b", 0.25, 0.75, 0.6224]], "relaxed_in": "r²SCAN+rVV10", "starting_structure": "a calculated one from the Alexandria database"}, "values": {"unscreened_plasma_energy_of_free_electrons_eV": 3.92, "least_unscreened_plasma_energy_over_polarisations_eV": 3.17, "polarisation_of_plasmon_and_onset": "along b", "lowest_plasmon_eV": 1.5, "interband_onset_eV": 2.04, "width_of_clear_window_above_plasmon_eV": 0.54, "reflectance_percent": {"450 nm": 28, "550 nm": 23, "633 nm": 15, "650 nm": 13}, "permittivity_at_633_nm": {"ε1": 4.8, "ε2": 1.1}, "interband_ε2": {"0.5 eV": 23, "0.75 eV": 4.0, "1 eV": 1.2, "1.25 eV": 0.59, "1.5 eV": 0.42, "2 eV": 0.98, "3 eV": 5.3, "5 eV": 8.2}, "colour_CIELAB": {"L*": 54, "a*": -8, "b*": -9, "C*": 12}, "sunlight_absorbed_by_an_opaque_piece_percent": 58, "daylight_through_a_10_nm_film_percent": 71, "width_of_hyperbolic_range_eV": 0.0, "absorption_of_a_small_sphere_in_water_um2_per_um3": {"400 to 700 nm": 8.5, "700 to 1350 nm": 24}, "mean_interband_ε2_from_800_to_2500_nm": 3.5}, "ground_state": {"method": "r²SCAN+rVV10", "program": "dft", "energy_above_hull_meV_per_atom": 6, "magnetic_order": "none"}, "notes_on_the_results": {"notes": ["The free electrons' plasma energy is 3.92 eV (4.1 along a, 4.4 along b and 3.2 along c). The plasmon is given for light polarised along b, where the crystal conducts best. With the transitions between bands, the lowest plasmon lies at 1.50 eV, where that polarisation's ε₁ rises through zero and ε₂, with the free electrons' part, is 0.82. By axis, the lowest plasmons are: 1.53 eV along a, 1.50 eV along b and 1.53 eV along c.", "Up to 8 eV, the mean ε₂ of the transitions between bands has local peaks of 5.8 at 2.8 eV and 8.9 at 6.6 eV. For light polarised along b, the ε₂ of the transitions between bands first reaches 1 at 2.04 eV. It stays under 1 from the plasmon up to 2.04 eV, which is a clear window of 0.54 eV.", "Between 0.5 and 5 eV, a small sphere of it in water absorbs with its most prominent peak at 1.31 eV, where its cross-section for each volume is 111 μm² per μm³ and ε is −3.6 + 1.0i for the polarisation that absorbs most. The sphere's plasmon needs ε₁ near −3.5 and a small ε₂.", "From 6.69 eV to 6.85 eV, ε₁ is negative for one polarisation and positive for another, and that is the widest of several such stretches. But to count as hyperbolic it has to be larger in size than ε₂ in both, and no such range is 0.05 eV wide. Within that stretch it comes nearest at 6.73 eV, where ε is −0.71 + 9.5i along a, −0.37 + 8.7i along b and 0.58 + 7.9i along c.", "The remaining notes are on the crystal's structure and ground state.", "The crystal lies 6 meV per atom above another structure of this formula, one from Alexandria in space group R-3m."]}, "run_times": {"this_property": ["r²SCAN+rVV10 single point with independent-particle optics (8 atoms, 280 k-points, 140-point k-mesh for the optics, 153 bands, k·p interpolation between the k-points): 2.8 min on 4 vCPUs (Intel Xeon)."]}}